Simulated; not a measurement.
{"formula": "Ti2Ir5ZnB2", "space_group": "P4/mbm", "property": "a calculation that gave no result", "of": {"calculation": "magnetocrystalline anisotropy", "settings": {"functional": "r2SCAN", "self-consistent": false}}, "method": {"name": "magnetocrystalline anisotropy, for the crystal as relaxed in r²SCAN", "program": "dft"}, "caution": "The crystal's structure or ground state is in some doubt; see the notes after the results.", "structure": {"cell": {"a": 9.248, "c": 2.981}, "sites": [["Ti", "4g", 0.1765, 0.6765, 0], ["Ir", "2c", 0, 0.5, 0.5], ["Ir", "8j", 0.071, 0.2154, 0.5], ["Zn", "2a", 0, 0, 0], ["B", "4g", 0.3738, 0.8738, 0]], "relaxed_in": "r²SCAN", "starting_structure": "a calculated one from the Alexandria database"}, "ground_state": {"method": "r²SCAN", "program": "dft", "energy_above_hull_meV_per_atom": 30, "magnetic_order": "antiferromagnetic", "kind_of_order_is_decided_in_this_method": false}, "notes_on_the_results": {"notes": ["The anisotropy is not settled, since the spins' response to spin–orbit coupling could not be solved.", "The remaining notes are on the crystal's structure and ground state.", "The magnetic order is undecided, since the lowest states are too close to rank with confidence. DFT often gives a metal weak moments that the real one lacks, so this one's may not be real."]}, "run_times": {"this_calculation": ["r²SCAN single point with force-theorem magnetic anisotropy, stopped by an error (20 atoms, 162 k-points, spin-polarised): 5.0 min on 16 vCPUs (Intel Xeon)."]}}